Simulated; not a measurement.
{"material": "amorphous SiO₂/largely crystalline HfO₂ with an oxide layer of Eu, at 3.6×10¹⁴ cations/cm²", "family": "thinner and thicker dipole layers between amorphous silica and largely crystalline hafnia", "design": {"dopant": "Eu", "codopant": null, "share": 50, "cations": 4}, "added_cations_1e14_per_cm2": {"Eu": 3.63}, "method": "Learned potentials made this structure. NEP89 quenched the two films, and PET-MAD relaxed them, and then, with every mass set to 25 u, melted the middle of the stack at 5000 K, held it at 3200 K for 4.5 ps, cooled it to 1400 K in 9 ps and then to 100 K, and relaxed it. r²SCAN in VASP at 420 eV (PAW, Γ point, dipole correction) then relaxed it for up to 12 steps, towards 0.12 eV/Å. Atoms tagged 0 stayed where the potentials put them, and those tagged 2 moved as one body. A threshold shift is the vacuum step of a blank, which is the same stack with a layer of HfO₂, less this stack's. The learned potential is poor for open 4f shells, so it melted Y in place of Eu, and only the DFT relaxation tells the two apart. There Eu is trivalent, with its 4f electrons held in the core, so their levels are left out of the gap. Our DFT code has no PAW file of Eu, Gd or Yb with 4f in the core, so VASP calculated these cells. The undoped ones are our DFT code's. The blank's layer has as many cations as this one. What HSE06 adds to the blank is taken from a blank with eight. No cell was tested for whether bonds still join the silica to the hafnia.", "check_against_measurements": "At this dose the method failed its check. With La, Al and Y, mean shifts from the blank were 0.165 V off, where predicting no shift gives 0.166, though the three came out in the measured order. From the stack with no layer, which wasn't the check's zero, they were 0.05 V off. The measured values were interpolated or scaled from other doses, and the other elements and quantities are unchecked at this one. No measured shift was compared for Eu.", "limits": "There is no silicon channel, gate metal or fixed charge, and the layer was put at the interface by hand. The potentials have no explicit long-range electrostatics. PET-MAD's energies favour large dipoles more than r²SCAN's do, so it probably exaggerates differences between layers. The slab's free faces can set its gap. The melt's height is fixed by an assumed volume for each oxide, which the added thickness mostly repeats.", "note": "This is one small glass. Its step scatters from glass to glass by 0.6 to 1.2 V, depending on the layer, so only the mean of many is a prediction. A state's shares are of its weight inside VASP's PAW spheres, and another division would give other shares.", "zero_of_the_shifts": "The blank only adds HfO₂ to HfO₂, which should shift nothing, yet its vacuum step lies 0.21 ± 0.05 V from that of the stack with no layer, for an unknown cause. So the zero of these shifts is unsure by about that much, and those from the blank were mostly more negative than the measured ones.", "threshold_shift_of_all_cells_V": {"mean": -0.26, "standard_error": 0.078, "cells": 127, "mean_from_the_stack_with_no_layer": -0.049}, "r2SCAN": {"vacuum_step_hafnia_less_silica_eV": -3.041, "slab_gap_eV": 3.088, "highest_filled_state_shares": {"Si": 0.01, "O": 0.9, "Hf": 0.01, "Eu": 0.09}, "lowest_empty_state_shares": {"Si": 0.0, "O": 0.18, "Hf": 0.81, "Eu": 0.0}, "threshold_shift_V": 1.069, "largest_force_left_eV_per_angstrom": 0.118, "dopants": {"Eu": {"effective_coordination_number": 4.28, "oxygen_bond_angstrom": 2.234, "share_of_its_oxygens_on_Si": 0.31, "share_of_its_oxygens_on_Hf": 0.81}}, "Si_O_Si_bridges": 43, "oxygens_on_one_Si": 10, "O_O_bonds": 0}, "structure_from_the_learned_potentials": {"cell_angstrom": [10.5, 10.5, 28.0], "elements": "Si O O O O O Si Si Si O O Si O O O O Si O Si O O Si Si O O O Si O O Si O O Si Si O Si O Si O O Si Si Si O O O O O Si O O O O O O O O O Si O O O Si O Si O Si O O O Si O Hf Hf Hf O O O O O O O O O O O O Hf Hf Hf O O Hf Hf Hf O Hf Hf O Hf Hf O O O O O Hf O O O Hf Hf O Hf O O O Hf O Hf O O O O O O O O Hf O O O O O O Hf Hf Hf O Hf O O O O Eu O O Eu O O O Eu Eu O", "tags": "1110001011101001010110000001010001111000110010010101001010110110100101012222112221122111111211222121212111221111211122122111122222122121222111221111111111", "positions_angstrom": [[9.8, 5.82, 11.204], [9.081, 5.283, 9.861], [4.195, 10.204, 9.637], [1.648, 9.165, 5.632], [3.771, 7.743, 5.254], [7.476, 1.032, 5.895], [10.278, 3.296, 12.58], [8.667, 5.42, 8.308], [5.291, 8.254, 16.267], [0.572, 0.616, 13.032], [5.86, 3.944, 10.89], [5.131, 8.196, 6.041], [8.996, 9.792, 12.296], [7.151, 5.95, 8.189], [3.136, 3.356, 7.198], [5.695, 6.582, 10.791], [9.757, 3.975, 6.286], [9.311, 2.067, 12.063], [4.71, 3.02, 7.17], [3.867, 2.271, 11.053], [1.914, 4.272, 9.375], [0.182, 9.459, 6.248], [2.316, 7.725, 5.951], [6.136, 0.165, 7.918], [9.752, 8.157, 5.911], [8.655, 4.036, 7.475], [6.038, 0.501, 6.358], [2.258, 9.833, 11.356], [9.465, 2.635, 5.481], [1.983, 4.635, 10.938], [4.958, 1.707, 6.232], [1.26, 6.576, 5.531], [10.224, 6.617, 6.096], [3.491, 9.144, 10.669], [9.17, 1.058, 15.753], [5.247, 2.551, 10.309], [6.931, 8.025, 16.436], [5.891, 5.716, 7.2], [1.317, 1.88, 8.499], [0.708, 3.971, 7.003], [5.801, 10.404, 9.469], [5.094, 5.242, 11.533], [0.189, 0.71, 8.658], [9.818, 6.382, 7.667], [6.992, 8.155, 12.512], [0.458, 9.828, 7.824], [9.933, 0.17, 5.532], [6.218, 1.214, 10.368], [9.016, 1.282, 6.249], [2.621, 4.841, 14.654], [6.062, 6.858, 6.026], [10.372, 0.472, 10.26], [9.345, 1.273, 7.869], [4.539, 5.926, 8.091], [3.356, 7.731, 9.854], [2.402, 7.455, 7.561], [9.295, 7.282, 11.592], [9.585, 5.311, 5.358], [9.935, 0.524, 11.849], [3.461, 5.082, 11.308], [4.741, 8.423, 7.612], [4.595, 8.796, 11.834], [8.586, 8.251, 12.694], [5.104, 2.772, 8.714], [5.964, 8.105, 11.292], [5.697, 9.625, 5.535], [1.774, 3.389, 8.068], [0.92, 5.844, 11.117], [5.662, 4.224, 6.6], [5.346, 5.387, 13.079], [3.788, 7.325, 8.368], [6.508, 9.044, 10.052], [4.407, 4.517, 22.306], [7.908, 9.77, 22.324], [6.157, 1.853, 21.209], [7.907, 0.738, 20.932], [2.729, 6.694, 19.149], [6.852, 9.866, 18.548], [6.159, 8.476, 22.693], [4.408, 3.264, 20.721], [7.911, 8.519, 20.739], [1.264, 10.362, 16.544], [2.772, 1.232, 14.553], [6.155, 5.665, 22.738], [6.154, 0.419, 22.745], [2.563, 2.21, 19.113], [6.004, 1.704, 19.146], [8.25, 6.346, 15.552], [4.555, 6.387, 18.319], [1.062, 4.376, 15.589], [1.747, 4.623, 17.601], [4.407, 0.737, 20.924], [7.864, 4.366, 18.648], [0.726, 2.938, 18.514], [4.407, 9.772, 22.321], [0.907, 0.738, 20.925], [0.907, 4.519, 22.311], [4.431, 2.744, 18.419], [4.41, 8.517, 20.737], [4.59, 1.075, 15.561], [7.906, 4.517, 22.309], [8.852, 7.686, 14.173], [2.657, 0.422, 22.742], [5.526, 2.357, 14.304], [6.161, 7.173, 19.185], [7.212, 4.765, 15.105], [2.659, 7.107, 21.218], [9.654, 3.225, 22.684], [9.749, 1.623, 18.975], [9.897, 4.508, 18.834], [4.999, 10.095, 18.973], [0.817, 6.176, 18.475], [9.66, 8.478, 22.694], [7.909, 8.069, 18.412], [0.036, 3.124, 14.178], [7.974, 6.067, 17.629], [7.908, 5.993, 20.926], [9.656, 1.856, 21.213], [10.05, 5.612, 15.862], [9.659, 7.108, 21.219], [2.659, 5.666, 22.739], [0.836, 2.556, 16.55], [9.139, 9.541, 17.736], [9.681, 7.313, 19.18], [5.511, 4.581, 18.48], [2.658, 3.226, 22.677], [0.903, 3.265, 20.727], [9.658, 0.421, 22.746], [2.657, 1.854, 21.207], [7.907, 3.266, 20.724], [4.766, 6.633, 16.27], [9.657, 5.666, 22.739], [0.909, 5.99, 20.925], [4.256, 2.987, 16.508], [0.908, 8.516, 20.737], [8.14, 0.848, 17.524], [0.907, 9.772, 22.32], [6.158, 7.108, 21.217], [6.156, 3.224, 22.678], [0.684, 1.032, 15.18], [4.139, 0.699, 17.659], [7.963, 3.002, 17.33], [4.409, 5.99, 20.92], [2.657, 8.478, 22.691], [4.759, 4.59, 14.889], [1.032, 7.612, 17.294], [4.55, 8.515, 17.773], [0.687, 9.409, 18.271], [6.592, 1.026, 16.286], [1.276, 3.345, 11.817], [9.482, 4.689, 12.357], [2.637, 1.187, 12.342], [7.582, 2.571, 15.002], [4.846, 9.47, 15.347]]}, "structure_after_r2SCAN": {"cell_angstrom": [10.5, 10.5, 28.0], "elements": "Si O O O O O Si Si Si O O Si O O O O Si O Si O O Si Si O O O Si O O Si O O Si Si O Si O Si O O Si Si Si O O O O O Si O O O O O O O O O Si O O O Si O Si O Si O O O Si O Hf Hf Hf O O O O O O O O O O O O Hf Hf Hf O O Hf Hf Hf O Hf Hf O Hf Hf O O O O O Hf O O O Hf Hf O Hf O O O Hf O Hf O O O O O O O O Hf O O O O O O Hf Hf Hf O Hf O O O O Eu O O Eu O O O Eu Eu O", "tags": "1110001011101001010110000001010001111000110010010101001010110110100101012222112221122111111211222121212111221111211122122111122222122121222111221111111111", "positions_angstrom": [[9.899, 5.857, 11.162], [9.136, 5.294, 9.857], [4.268, 10.239, 9.741], [1.648, 9.165, 5.632], [3.771, 7.743, 5.254], [7.476, 1.032, 5.895], [10.429, 3.36, 12.572], [8.667, 5.42, 8.308], [5.525, 8.338, 16.231], [0.718, 0.673, 13.044], [6.025, 4.029, 10.795], [5.131, 8.196, 6.041], [9.132, 9.84, 12.332], [7.151, 5.95, 8.189], [3.136, 3.356, 7.198], [5.831, 6.656, 10.724], [9.757, 3.975, 6.286], [9.444, 2.114, 12.114], [4.71, 3.02, 7.17], [4.028, 2.417, 11.106], [1.963, 4.275, 9.365], [0.182, 9.459, 6.248], [2.316, 7.725, 5.951], [6.136, 0.165, 7.918], [9.752, 8.157, 5.911], [8.655, 4.036, 7.475], [6.038, 0.501, 6.358], [2.307, 9.757, 11.386], [9.465, 2.635, 5.481], [2.1, 4.69, 10.902], [4.958, 1.707, 6.232], [1.26, 6.576, 5.531], [10.224, 6.617, 6.096], [3.559, 9.104, 10.699], [9.417, 1.124, 15.739], [5.372, 2.628, 10.285], [7.162, 8.087, 16.413], [5.891, 5.716, 7.2], [1.317, 1.88, 8.499], [0.708, 3.971, 7.003], [5.87, 10.458, 9.483], [5.227, 5.308, 11.434], [0.189, 0.71, 8.658], [9.818, 6.382, 7.667], [7.115, 8.205, 12.512], [0.458, 9.828, 7.824], [9.933, 0.17, 5.532], [6.321, 1.278, 10.355], [9.016, 1.282, 6.249], [2.784, 4.854, 14.571], [6.062, 6.858, 6.026], [10.437, 0.505, 10.277], [9.345, 1.273, 7.869], [4.539, 5.926, 8.091], [3.403, 7.725, 9.865], [2.402, 7.455, 7.561], [9.395, 7.322, 11.561], [9.585, 5.311, 5.358], [10.065, 0.569, 11.872], [3.59, 5.158, 11.219], [4.741, 8.423, 7.612], [4.695, 8.782, 11.844], [8.715, 8.292, 12.672], [5.104, 2.772, 8.714], [6.09, 8.153, 11.282], [5.697, 9.625, 5.535], [1.774, 3.389, 8.068], [1.021, 5.891, 11.08], [5.662, 4.224, 6.6], [5.5, 5.454, 12.981], [3.788, 7.325, 8.368], [6.615, 9.125, 10.069], [4.666, 4.599, 22.245], [8.166, 9.852, 22.263], [6.416, 1.935, 21.148], [8.166, 0.82, 20.87], [2.98, 6.769, 19.101], [7.099, 9.945, 18.505], [6.418, 8.557, 22.632], [4.667, 3.346, 20.66], [8.17, 8.601, 20.677], [1.487, 10.372, 16.44], [2.981, 1.282, 14.551], [6.414, 5.746, 22.677], [6.413, 0.5, 22.684], [2.817, 2.294, 19.073], [6.257, 1.788, 19.102], [8.476, 6.406, 15.521], [4.808, 6.476, 18.282], [1.258, 4.422, 15.549], [1.963, 4.688, 17.55], [4.666, 0.819, 20.863], [8.148, 4.445, 18.595], [0.987, 3.014, 18.457], [4.666, 9.853, 22.26], [1.166, 0.82, 20.863], [1.166, 4.6, 22.25], [4.682, 2.818, 18.366], [4.668, 8.599, 20.676], [4.811, 1.154, 15.527], [8.165, 4.599, 22.248], [9.026, 7.737, 14.147], [2.916, 0.503, 22.681], [5.719, 2.39, 14.24], [6.422, 7.237, 19.144], [7.442, 4.85, 15.055], [2.918, 7.189, 21.157], [9.913, 3.307, 22.623], [10.018, 1.703, 18.938], [10.144, 4.573, 18.802], [5.265, 10.179, 18.934], [1.064, 6.24, 18.427], [9.919, 8.559, 22.633], [8.156, 8.152, 18.358], [0.195, 3.195, 14.176], [8.238, 6.148, 17.597], [8.167, 6.074, 20.865], [9.915, 1.938, 21.152], [10.254, 5.648, 15.821], [9.918, 7.19, 21.158], [2.918, 5.748, 22.678], [1.097, 2.599, 16.516], [9.345, 9.611, 17.666], [9.932, 7.396, 19.134], [5.714, 4.664, 18.401], [2.917, 3.308, 22.615], [1.162, 3.347, 20.666], [9.917, 0.502, 22.684], [2.916, 1.936, 21.146], [8.166, 3.347, 20.663], [4.98, 6.728, 16.239], [9.916, 5.748, 22.678], [1.168, 6.072, 20.864], [4.476, 3.024, 16.471], [1.167, 8.598, 20.676], [8.368, 0.941, 17.453], [1.166, 9.854, 22.259], [6.417, 7.19, 21.156], [6.415, 3.305, 22.617], [0.919, 1.091, 15.143], [4.377, 0.764, 17.647], [8.216, 3.088, 17.288], [4.668, 6.072, 20.859], [2.916, 8.56, 22.63], [4.958, 4.683, 14.845], [1.272, 7.645, 17.23], [4.823, 8.596, 17.755], [0.919, 9.489, 18.236], [6.815, 1.13, 16.26], [1.41, 3.412, 11.811], [9.611, 4.738, 12.344], [2.848, 1.156, 12.306], [7.846, 2.629, 14.833], [5.081, 9.559, 15.318]]}, "run_times": ["melt and quench of 2 cells with the learned potential PET-MAD, 64 runs (154 atoms): 1,886 to 5,614 s each on 4 vCPUs (AMD EPYC, Intel Xeon).", "r²SCAN relaxation in VASP, 127 runs (154 atoms): 874 to 3,984 s each on 16 vCPUs (AMD EPYC, Intel Xeon).", "HSE06 single point in VASP, 4 runs (154 atoms): 1,485 to 1,872 s each on 16 vCPUs (AMD EPYC, Intel Xeon)."]}